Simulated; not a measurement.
{"formula": "Ba2AlSn2", "space_group": "Ibam", "property": "Mössbauer parameters", "of": {"nucleus": "119Sn"}, "method": {"name": "r²SCAN", "program": "dft", "known_error": "In our tests its isomer shifts missed 27 measured ones by 0.12 mm/s on average, and its splittings were typically a quarter off, and too large for tin(II)."}, "notes": ["The parameters are for atoms at rest. Velocities are for the γ ray of 23.87 keV. The splitting has the sign of eQVzz, for the excited level's tabulated quadrupole moment Q of −132 mb (Stone, IAEA, INDC(NDS)-0833, 2021).", "The isomer shift is against CaSnO₃ or SnO₂, from the density at the nucleus by a straight line that is fitted to the measured shifts of 27 sites. How well it ranks similar crystals hasn't been tested.", "Spin–orbit coupling is left out, which can move the gradients at and beside Sn. In our tests it moved some heavy elements' by next to nothing, and Bi's in Bi₂Se₃ by over half."], "structure": {"cell": {"a": 7.413, "b": 14.603, "c": 6.922}, "sites": [["Ba", "8j", 0.1981, 0.3609, 0], ["Al", "4a", 0, 0, 0.25], ["Sn", "8j", 0.2038, 0.1083, 0]], "relaxed_in": "r²SCAN", "starting_structure": "a calculated one from the Alexandria database"}, "values": {"sites": {"Sn": {"isomer_shift_mm_per_s": 2.06, "quadrupole_splitting_mm_per_s": -0.45, "Vzz_1e21_V_per_m2": 5.21, "asymmetry": 0.51, "Vzz_axis": "along c"}}}, "ground_state": {"method": "r²SCAN", "program": "dft", "energy_above_hull_meV_per_atom": 65, "magnetic_order": "none"}, "notes_on_the_results": {"notes": ["By Löwdin's projections, Sn's valence shell holds 1.39 s and 3.00 p electrons, of which the p orbital along the axis of Vzz holds 0.91 electrons, and the two across it 1.05 each on average. These counts move charge from anions to cations, so they compare only between sites with like neighbours, and to about 0.03 electron. In our tests an imbalance of under 0.2 electron followed the gradient poorly. In a few test crystals an s electron was worth about +3.6 mm/s of shift, and a p electron −0.4."]}, "run_times": {"this_property": ["r²SCAN single point with electric field gradients, 2 runs (10 atoms): 19 s (600 k-points) and 25 s (1,024 k-points) on 16 vCPUs (AMD EPYC).", "r²SCAN single point (10 atoms, 245 k-points): 36 s on 4 vCPUs (AMD EPYC).", "Together these used 14 vCPU-minutes."]}}